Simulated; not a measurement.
{"material": "P6₃/mmc CuS(0001) on Im-3m W(111)", "family": "joints between two conductors", "design": {"substrate": "W", "film": "CuS", "fit": 1}, "method": "One abrupt interface between two stoichiometric slabs in vacuum, at 0 K, with the film strained to the substrate. Indices are on the axes of each space group's standard setting. Each crystal was relaxed beforehand in r²SCAN+rVV10 in VASP. The learned potential PET-MAD ranked its faces and endings, and with D3 chose the arrangement, and but for magnetic metals and some other magnets set the film's thinning and inner displacements and each slab's far face, which DFT holds as they are. r²SCAN+rVV10 in our DFT code (PAW, 480 eV, dipole correction) relaxed up to 6 Å on each side of the interface, and the same atoms of each slab alone, for up to three pairs of endings. The values are those of the pair with the highest work of separation less the cost of its two cuts, which is the potential's less what the bare slabs gain in DFT.", "check_against_measurements": {"summary": "The works were compared with published values for 30 pairs. The 6 pairs of solid elements, whose values rest on estimated surface energies, were 0.27 J/m² off (root mean square), but the 24 of a metal on a carbide, nitride or boride, mostly measured as liquid drops and then raised by 28% (the median by which the solid metals' calculated surface energies exceed their liquids' measured surface tensions), were 1.3 J/m² too high on average, and their differences hardly beat predicting none (1.15 against 1.26 J/m²). The work functions of 41 faces, nearly all of elements, were 0.31 eV off, and 0.11 eV too low on average. Works between other compounds, and the distance, are unchecked. About a fifth of the library was added after this comparison: most of its magnets, ordered alloys and semimetals, every crystal of over 24 atoms, and those with Pr, Nd or a noble gas.", "properties": {"work of separation": {"bar": "missed, with an error in a change of 1.18 J/m², against a bar of 0.45 and 1.44 for predicting no change", "least_change_taken_as_resolved": "1.45 J/m²"}, "contact potential": {"bar": "missed, with an error in a change of 0.41 eV, against a bar of 0.30 and 0.82 for predicting no change", "least_change_taken_as_resolved": "0.45 eV"}}}, "warnings": ["Nothing tests how far the two crystals would react in time, or whether this interface could be grown. Other faces, endings or oxygen contents can give very different values."], "caution": "Some of these results are doubtful; see the notes after them.", "substrate": {"formula": "W", "space_group": "Im-3m", "lattice_lengths_A": [3.159, 3.159, 3.159], "face": "(111)", "cells_in_the_ending": 1, "outer_planes_before_relaxing": "W, W at 0.9 Å, W at 1.8 Å, W at 2.7 Å", "bare_work_function_eV": 4.26}, "film": {"formula": "CuS", "space_group": "P6_3/mmc", "lattice_lengths_A": [3.755, 3.755, 16.253], "face": "(0001)", "cells_in_the_ending": 1, "outer_planes_before_relaxing": "Cu, S at 0.7 Å, S at 2.8 Å", "on_the_relaxed_bare_face": "each element's outermost atom lies at a depth of 0.0 Å for Cu and 0.2 Å for S", "note": "The lattice lengths are the unstrained crystal's, and the bare levels the strained film's.", "bare_work_function_eV": 3.92}, "fit": "4 cells of CuS(0001) on 3 of W(111), with [2-1-10] along [1-21], in 51.8 Å² and 87 atoms; the film is strained by +3.0% and +3.0% in the plane and −1.3% along its normal", "values": {"work_of_separation_J_per_m2": 3.78, "shortest_distance_across_A": 2.22, "contact_potential_eV": -0.33}, "standard_errors": {}, "definitions": {"work_of_separation_J_per_m2": "The energy to part the interface into two relaxed slabs, with the film still strained.", "shortest_distance_across_A": "The shortest distance between an atom of the substrate and one of the film.", "contact_potential_eV": "The film's work function less the substrate's, on the bare faces that join."}, "search": ["the learned potential PET-MAD, with D3's dispersion, relaxed 32 placings of 2 pairs of endings, and has a work of separation of 3.96 J/m² for this one", "CuS ends, before relaxing and in one cell of its face, in Cu, S at 0.7 Å, S at 2.8 Å"], "other_endings": ["in the same DFT with CuS ending in CuS, Cu at 2.3 Å, which ranks 0.47 J/m² behind: contact potential +1.51 eV and work of separation 3.31 J/m², with a bare work function of 5.77 eV for CuS and S–W nearest across (its joined cell's furthest atom, of Cu, moved 1.46 Å; less sure, for a rearranged joined cell)"], "bonding": "shortest distance across 2.22 Å (S–W, the film's atom first); contacts within 1.17 times their covalent radii and 0.7 Å of both atoms' shortest: S–W 19.3 per nm² at 2.22–2.68 Å, Cu–W 13.5 per nm² at 2.69–3.11 Å", "structure": {"cell_A": [[0.0, 7.738, 0.0], [-6.701, -3.869, 0.0], [0.0, 0.0, 40.32]], "symbols": "W W W W W W W W W W W W W W W W W W W W W W W W W W W W W W W W W W W W W W W Cu S Cu S S Cu Cu S Cu S S Cu Cu S Cu S S Cu Cu S Cu S S Cu Cu S Cu S S Cu Cu S Cu S S Cu Cu S Cu S S Cu Cu S Cu S S Cu", "substrate_atoms": 39, "positions_from_the_learned_potential_A": [[-4.46, -0.0, 7.22], [-2.23, 1.29, 7.95], [-4.46, 2.57, 8.74], [-6.7, 3.87, 9.71], [-2.23, 1.29, 10.63], [-4.47, 2.58, 11.54], [-4.47, -0.0, 12.46], [-2.23, 1.29, 13.39], [-4.47, 2.59, 14.27], [-4.47, 0.0, 15.12], [-2.26, 1.29, 16.1], [-4.48, 2.59, 16.98], [-4.47, 0.01, 17.73], [-6.7, 3.87, 7.22], [-4.46, 5.15, 7.95], [-6.7, -1.3, 8.74], [-2.23, 3.87, 9.71], [-4.46, 5.16, 10.63], [-6.7, -1.29, 11.54], [0.0, 0.0, 12.46], [-4.47, 5.15, 13.39], [-0.01, 2.57, 14.27], [-0.0, 0.0, 15.23], [-4.46, -2.54, 16.1], [-0.0, 2.58, 16.99], [-6.67, 3.86, 17.85], [-2.23, 3.87, 7.22], [-6.69, 1.29, 7.95], [-2.23, 6.44, 8.74], [-4.46, -0.0, 9.71], [-6.7, 1.29, 10.63], [-2.23, 6.45, 11.54], [-2.23, 3.87, 12.46], [-0.01, 5.16, 13.39], [-2.23, 6.45, 14.27], [-2.24, 3.87, 15.21], [-6.69, 1.27, 16.1], [-2.24, -1.27, 16.98], [-2.25, 3.89, 17.82], [-1.14, 5.8, 33.07], [-0.03, 3.87, 33.1], [-0.01, 3.87, 30.83], [-2.25, 3.87, 30.13], [-2.26, 3.88, 28.03], [-1.14, 5.81, 27.38], [-0.02, 3.88, 25.07], [-1.14, 5.81, 25.07], [-1.12, 5.88, 22.72], [-2.25, 3.89, 22.38], [-4.4, 3.81, 19.16], [-1.46, 3.99, 20.41], [-1.14, 1.93, 33.07], [-0.03, -0.0, 33.1], [-0.01, 0.0, 30.83], [-2.25, 0.0, 30.13], [-2.26, 0.01, 28.03], [-1.14, 1.94, 27.38], [-0.02, 0.01, 25.07], [-1.14, 1.94, 25.07], [-1.06, 1.94, 22.71], [-2.17, 0.06, 22.09], [-4.47, 0.0, 19.96], [-2.23, 0.11, 19.76], [-4.49, 3.87, 33.07], [-3.38, 1.93, 33.1], [-3.36, 1.94, 30.83], [-5.6, 1.93, 30.13], [-5.61, 1.94, 28.03], [-4.49, 3.88, 27.38], [-3.37, 1.94, 25.07], [-4.49, 3.88, 25.07], [-4.52, 3.86, 22.68], [-5.64, 1.99, 22.09], [-1.23, 5.9, 19.18], [-5.58, 1.95, 19.76], [-4.49, -0.0, 33.07], [-3.38, -1.94, 33.1], [-3.36, -1.93, 30.83], [-5.6, -1.93, 30.13], [-5.61, -1.93, 28.03], [-4.49, 0.01, 27.38], [-3.37, -1.93, 25.07], [-4.49, 0.01, 25.07], [-4.47, -0.0, 22.72], [-5.59, -1.99, 22.06], [-1.12, 2.1, 19.18], [-5.57, -1.96, 19.7]], "relaxed_positions_A": [[-4.46, -0.0, 7.22], [-2.23, 1.29, 7.95], [-4.46, 2.57, 8.74], [-6.7, 3.87, 9.71], [-2.23, 1.29, 10.63], [-4.47, 2.58, 11.54], [-4.47, 0.0, 12.46], [-2.22, 1.29, 13.39], [-4.47, 2.59, 14.27], [-4.47, 0.0, 15.14], [-2.26, 1.28, 16.09], [-4.48, 2.55, 17.0], [-4.47, 0.01, 17.78], [-6.7, 3.87, 7.22], [-4.46, 5.15, 7.95], [-6.7, -1.3, 8.74], [-2.23, 3.87, 9.71], [-4.46, 5.16, 10.63], [-6.7, -1.29, 11.54], [0.0, 0.0, 12.46], [-4.47, 5.15, 13.39], [-0.01, 2.57, 14.27], [-0.0, -0.0, 15.25], [-4.47, -2.56, 16.1], [0.02, 2.59, 16.99], [-6.68, 3.88, 17.88], [-2.23, 3.87, 7.22], [-6.69, 1.29, 7.95], [-2.23, 6.44, 8.74], [-4.46, -0.0, 9.71], [-6.7, 1.29, 10.63], [-2.23, 6.45, 11.54], [-2.23, 3.87, 12.46], [-0.01, 5.16, 13.39], [-2.23, 6.45, 14.27], [-2.24, 3.87, 15.22], [-6.7, 1.28, 16.1], [-2.27, -1.27, 17.0], [-2.26, 3.87, 17.82], [-1.07, 5.83, 33.17], [0.05, 3.9, 33.2], [0.06, 3.9, 30.93], [-2.18, 3.9, 30.23], [-2.18, 3.91, 28.13], [-1.07, 5.84, 27.48], [0.05, 3.91, 25.17], [-1.07, 5.84, 25.17], [-1.08, 5.9, 22.76], [-2.2, 3.9, 22.4], [-4.46, 3.84, 19.13], [-1.46, 3.98, 20.39], [-1.07, 1.96, 33.17], [0.05, 0.03, 33.2], [0.06, 0.03, 30.93], [-2.18, 0.03, 30.23], [-2.18, 0.04, 28.13], [-1.07, 1.97, 27.48], [0.05, 0.04, 25.17], [-1.07, 1.97, 25.17], [-1.05, 1.93, 22.76], [-2.14, 0.05, 22.13], [-4.45, 0.01, 20.0], [-2.18, 0.05, 19.81], [-4.42, 3.9, 33.17], [-3.3, 1.96, 33.2], [-3.29, 1.97, 30.93], [-5.53, 1.97, 30.23], [-5.53, 1.97, 28.13], [-4.42, 3.91, 27.48], [-3.3, 1.97, 25.17], [-4.42, 3.91, 25.17], [-4.47, 3.87, 22.68], [-5.6, 2.0, 22.13], [-1.2, 5.86, 19.16], [-5.55, 1.97, 19.79], [-4.42, 0.03, 33.17], [-3.3, -1.9, 33.2], [-3.29, -1.9, 30.93], [-5.53, -1.9, 30.23], [-5.53, -1.89, 28.13], [-4.42, 0.04, 27.48], [-3.3, -1.9, 25.17], [-4.42, 0.04, 25.17], [-4.44, 0.01, 22.78], [-5.57, -1.98, 22.11], [-1.13, 2.06, 19.16], [-5.62, -1.92, 19.76]], "largest_force_eV_per_A": 0.021}, "notes_on_the_results": {"warnings": ["The joined cell has rearranged, moving an atom of S in CuS by 2.6 Å, and another search could end elsewhere.", "The crystals have begun to react or mix, and the values include that. These atoms have lost at least half of their shortest bonds to their own crystal, and are bonded to the other: 1 S of CuS (from Cu to W)."]}, "run_times": ["structure search with the learned potential PET-MAD and D3 (87 atoms): 121 s on 16 vCPUs (Intel Xeon).", "r²SCAN+rVV10 relaxation of a slab in our DFT code, 5 runs (39 to 87 atoms): 45 to 652 s each on 16 vCPUs (AMD EPYC, Intel Xeon).", "r²SCAN+rVV10 single point of a slab in our DFT code, 5 runs (39 to 87 atoms): 25 to 428 s each on 16 vCPUs (AMD EPYC, Intel Xeon)."]}